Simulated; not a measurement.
{"formula": "Ca5Ga6O14", "space_group": "Cmc2_1", "property": "point defect", "of": {"defect": "interstitial H"}, "method": {"name": "DD-RSH-CAM supercell at one k-point, with the atoms held where r²SCAN left them after a search in PBEsol, and corrected for its size", "program": "VASP 6.6.1, with our DFT code for the band gap and the permittivities, and pydefect 0.10.1 for the correction", "known_error": "Hydrogen's levels were 0.13 eV from measured ones on average in eight semiconductors, though in wide gaps it came out deep where a shallow state is also seen."}, "notes": ["Charges from +1 to −1 were calculated, in a supercell of 100 atoms whose images lie 11.3 Å apart. There, at one mean-value k-point, away from Γ, VASP relaxed eleven defect structures with PBEsol, and then, with r²SCAN, the best at each charge that the defect held. A relaxation stops, often at its first step in the second functional, once it is predicted to gain under 4 meV more in the first or 8 meV in the second, and that gain is counted. One that runs out of steps may have up to 50 meV left. The size correction (after Kumagai and Oba) uses a static permittivity of 7.8 to 11.8 by axis.", "VASP then ran DD-RSH-CAM on four of the defect's structures and on the perfect cell, with the atoms held. Those are the states that were stable in r²SCAN or might become so, and the hybrid hasn't tested any other charge. The valence-band top is the perfect cell's highest level, moved by r²SCAN's step from its k-point to the true top, and the gap of 6.8 eV is DD-RSH-CAM's by our DFT code. DD-RSH-CAM's share of exact exchange falls from 100% at short range to 31% at long range, which is the inverse of the crystal's electronic permittivity, and is half way between at 0.3 Å.", "Only its likeliest places were calculated, so a lower one may have been missed. Only the nearest neighbours are listed, so longer bonds may be left out.", "In our tests on nine oxides of Zn, Cd or main-group metals, DD-RSH-CAM's gap was always wider than the measured one, by 0.7 eV on average. So this gap may be too wide, and levels may lie nearer one edge or both than is given.", "The remaining notes are on the crystal's structure and ground state.", "The gap in r²SCAN is typically 20 to 30% too narrow, by our tests."], "structure": {"cell": {"a": 11.49, "b": 11.269, "c": 10.473}, "sites": [["Ca", "4a", 0, 0.0268, 0], ["Ca", "8b", 0.1427, 0.316, 0.0452], ["Ca", "8b", 0.1586, 0.3999, 0.4974], ["Ga", "4a", 0, 0.1997, 0.3049], ["Ga", "4a", 0, 0.4997, 0.2799], ["Ga", "8b", 0.1437, 0.1453, 0.7371], ["Ga", "8b", 0.244, 0.097, 0.2687], ["O", "4a", 0, 0.1129, 0.6723], ["O", "4a", 0, 0.2005, 0.1314], ["O", "4a", 0, 0.3534, 0.3672], ["O", "4a", 0, 0.4884, 0.1082], ["O", "8b", 0.1253, 0.1245, 0.3794], ["O", "8b", 0.1263, 0.4342, 0.8665], ["O", "8b", 0.1608, 0.1494, 0.9096], ["O", "8b", 0.2138, 0.2781, 0.6626], ["O", "8b", 0.2346, 0.028, 0.654]], "relaxed_in": "r²SCAN", "starting_structure": "a calculated one from the Materials Project"}, "values": {"host_band_gap_eV": 6.8, "stable_charges": [1, -1], "transition_levels": [{"charges": "+1/-1", "above_valence_band_eV": 5.74, "below_conduction_band_eV": 1.06}]}, "ground_state": {"method": "r²SCAN", "program": "our DFT code", "energy_above_hull_meV_per_atom": 2, "magnetic_order": "none"}, "notes_on_the_results": {"notes": ["As the Fermi level rises through the gap, the defect's charge goes from +1 to −1. (+1/−1) lies 5.74 eV above the valence-band top and 1.06 eV below the conduction-band bottom. It takes more than one electron at once (negative U), and there the charge 0 lies 1.01 eV higher by a hydrogen-like estimate.", "Counting from the valence-band top, the study from r²SCAN's energies, in HSE06's gap of 4.9 eV, has (+1/−1) at 4.05 eV. That puts (+1/−1) 0.86 eV below HSE06's conduction-band bottom.", "At a charge of +1, it has 1 O at 1.00 Å. At a charge of −1, it has 2 Ga at 1.84 to 2.03 Å, and one O atom has moved 0.7 Å away from it."]}, "run_times": {"this_property": ["Our DFT code, r²SCAN DFPT permittivity and Born charges with their ground state (50 atoms, 16 k-points, further k-points of its own for the field's response): 72 s on 16 vCPUs (AMD EPYC).", "Our DFT code, RPA@r²SCAN dielectric matrix at one q-point with its ground state (50 atoms, 1 k-point, 2,828 empty bands, 100 eV screening cutoff): 4.1 min on 16 vCPUs (Intel Xeon).", "Our DFT code, DD-RSH-CAM single point (50 atoms, 8 k-points): 7.6 min on 16 vCPUs (AMD EPYC).", "Our DFT code, DD-RSH-CAM's screened stand-in single point with band energies (50 atoms, 8 k-points, bands at 1 k-point): 7.3 min on 16 vCPUs (AMD EPYC).", "Our DFT code, r²SCAN single point (50 atoms, 16 k-points): 30 s on 4 vCPUs (AMD EPYC).", "Our DFT code, HSE06 single point with band energies (50 atoms, 8 k-points, bands at 1 k-point): 5.7 min on 16 vCPUs (AMD EPYC).", "Our DFT code, r²SCAN single point with band energies (50 atoms, 32 k-points, bands at 4 k-points): 14 s on 16 vCPUs (AMD EPYC).", "Our DFT code, r²SCAN DFPT Γ-point phonons, permittivity and Born charges with their ground state (50 atoms, 16 k-points, further k-points of its own for the field's response): 5.0 min on 16 vCPUs (AMD EPYC).", "pydefect, finite-size charge corrections, 19 runs: 2 to 3 s each on 4 vCPUs, summing to 42 s.", "Its runs, timed or not, include those on the perfect crystal, and the semilocal search for the defect's structures."]}}